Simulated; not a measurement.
{"formula": "Ag2HfF6", "space_group": "P-62m", "property": "point defect", "of": {"defect": "Ta on Hf's site"}, "method": {"name": "r²SCAN supercell at one k-point, searched from several starting structures in PBEsol, relaxed in VASP, given its energies by single points in our DFT code, corrected for its size, and set against HSE06's band edges", "program": "VASP 6.6.1 for the supercells' structures, with our DFT code for their energies, our DFT code for the band edges and the permittivity, and pydefect 0.10.1 for the correction", "known_error": "Twenty donors' levels were 0.15 eV from measured ones on average, but the seven deeper than 0.1 eV were 0.4 off and the worst 1.4; formation energies were 0.5 eV off for Schottky and Frenkel pairs, nearly all in halides, and a like calculation of neutral oxygen vacancies was 0.8 eV off. All those tests but the oxygen vacancies' had VASP's energies for the supercells, and not our DFT code's. The cells weren't relaxed again in our DFT code, which would usually change the energies only slightly. A capture's relaxation and emission peak are more sensitive to that."}, "notes": ["Charges from +1 to −1 were calculated, in a supercell of 81 atoms whose images lie 10.2 Å apart. There, at one mean-value k-point, away from Γ, VASP relaxed eleven defect structures with PBEsol, and then, with r²SCAN, the best at each charge that the defect held. A relaxation stops, often at its first step in the second functional, once it is predicted to gain under 4 meV more in the first or 8 meV in the second, and that gain is counted. One that runs out of steps may have up to 50 meV left. The size correction (after Kumagai and Oba) uses a static permittivity of 7.4 to 13.4 by axis.", "Spin–orbit coupling is left out, though it is strong in the 5d shell of Ta, so any level or spin that involves that shell is less sure.", "The remaining notes are on the crystal's structure and ground state.", "r²SCAN puts Cu's and Ag's filled d levels too high, so such a compound's gap is typically 1 to 2 eV too narrow, and can close.", "With spin–orbit coupling a gap in r²SCAN is usually too narrow, so it needn't be nearer the real one than the gap without."], "caution": "Some of these results are doubtful; see the notes after them.", "values": {"host_band_gap_eV": 4.57, "stable_charges": [1, 0], "further_charges_may_be_stable": true, "transition_levels": [{"charges": "+1/0", "above_valence_band_eV": 3.72, "below_conduction_band_eV": 0.85, "kind": "electron localised at the defect"}], "formation_energy_with_fermi_level_at_valence_band_top_eV": {"+1": -0.8, "0": 2.92}, "formation_energy_with_fermi_level_in_mid_gap_eV": 1.48, "growth_for_these_energies": {"favours_the_defect": "most", "chemical_potentials_from_elements_at_0_K_eV": {"Ta": -11.59, "Hf": -12.57}, "in_equilibrium_with": ["the phases into which the crystal would decompose, in its place", "solid AgF from our own calculations", "solid Ag₇Hf₆F₃₁ (structure by analogy)", "solid Ag₅F₄ from our own calculations", "solid Ag₃TaF₈ (structure by analogy)"]}, "unpaired_electrons": {"+1": 0, "0": 1}, "capture_of_a_carrier": {"charge_before": 0, "captures": "hole", "zero_phonon_line_eV": 3.72, "relaxation_energy_eV": 1.27, "mean_phonon_energy_meV": 47, "huang_rhys_factor": 27.3, "classical_barrier_to_nonradiative_capture_eV": 1.17, "emission_peak_if_radiative_eV": 2.44, "emission_width_at_300_K_eV": 0.68}}, "structure": {"cell": {"a": 6.143, "c": 3.411}, "sites": [["Ag", "2c", "1/3", "2/3", 0], ["Hf", "1b", 0, 0, 0.5], ["F", "3f", 0.2279, 0, 0], ["F", "3g", 0.664, 0, 0.5]], "relaxed_in": "r²SCAN", "starting_structure": "a calculated one, made by putting other elements into a structure from the Materials Project or the Crystallography Open Database and relaxing it with the learned potential PET-OMat"}, "ground_state": {"method": "r²SCAN", "program": "our DFT code", "energy_above_hull_meV_per_atom": 15, "magnetic_order": "none"}, "notes_on_the_results": {"notes": ["Aligned by the mean electrostatic potential, HSE06's valence-band top lies 1.08 eV below r²SCAN's, and its conduction-band bottom 0.55 eV above r²SCAN's, whose gap is 2.93 eV with the supercell's settings. These values leave out spin–orbit coupling, which narrows the ground state's gap by 0.21 eV. Unless it is said below, a deep level stays put while those edges move, so its depth changes by that edge's shift.", "The formation energies and levels are from single points in our DFT code with r²SCAN, at the same k-point, on the structures that VASP relaxed: the perfect cell's and the defect's at charges of +1 and −1, and also as the trapped electron distorts it. The elements' energies are our DFT code's too, as the chemical potentials are. The structures, the spins, the orbitals that decide which states count and the relaxation that follows a capture are VASP's. So are r²SCAN's own gap and band edges above, and the energy by which the perfect crystal traps a carrier, which therefore compares only roughly with the energies here.", "At the level (+1/0) the electron is localised on a single Ta (one with 9 F neighbours). Its energy is taken from the orbital that it fills, in the distorted cell with that orbital empty, since r²SCAN would spread it out, and moves with the conduction-band bottom from r²SCAN to HSE06. It isn't known whether the defect can turn negative, since no starting structure put a second electron into the first one's distortion.", "At a charge of +1, it has 9 F at 1.97 to 2.12 Å, where Hf had 9 F at 2.06 to 2.21 Å. At a charge of 0 the defect has the localised electron. 81% of its orbital is on one Ta. The Ta's 9 bonds to F, of 1.97 to 2.12 Å, change by between −0.02 and +0.85 Å. The Ta moves 0.26 Å relative to those neighbours.", "These energies put the crystal 7 meV per atom above its competing phases of other formulas, which is within the functional's error, so it is taken as level with them, which narrows the chemical potentials' range or fixes them.", "At a charge of 0 the defect can capture a hole from the valence-band top, which frees 3.72 eV. The atoms then move, by 6.1 amu^½ Å in mass-weighted distance, and give 1.27 eV to phonons, so the emission peaks at 2.44 eV. Of that relaxation, 0.43 eV is the correction for the cell's size, mostly for the ions' polarisation beyond it. The motion and its forces are only those within the cell. By the forces that set off that motion, the phonons' mean energy is 47 meV, and so the Huang–Rhys factor is 27. That makes the band 0.57 eV wide at half its height in the cold, and 0.68 eV at 300 K. The two states' parabolas cross 1.2 eV up, which is the classical barrier to capture without light. Any error in HSE06's gap passes into these energies. Stiff modes rule the phonons' mean energy, so the Huang–Rhys factor is a lower bound. This isn't the light of a transition within Ta's own d or f shells, which wasn't calculated. The hole is taken from its band's edge, though by this method it first traps itself in this crystal, by 1.34 eV, which would lower the zero-phonon line by as much. In our tests in GaN, this method's emission peaks were 0.15 to 0.9 eV too low.", "Where Ta has a partly filled d or f shell, its levels are less sure, since r²SCAN misplaces such a shell. At a charge of −1 the extra electrons spread widely from each of the search's usual starting structures that settled in PBEsol, whose conduction band lies too low. So four distorted starting structures were relaxed again at a k-point where that band lies 0.85 eV higher. The lowest structure that kept those electrons localised was relaxed in r²SCAN at the usual k-point, but gave no such state there. A DX centre isn't ruled out.", "F₂ is taken as no richer than at 1000 K and 1 bar, and all else is at 0 K. With the Fermi level less than 0.80 eV above the valence-band top its energy is below zero, so it would form until it had pushed the Fermi level back.", "Only the nearest neighbours are listed, so longer bonds may be left out. HSE06 often makes so wide a gap too narrow, by a few tenths of an eV or, in the widest, by over 2 eV, so levels may lie further from one edge or both than is given, and one just inside the true gap may be missed. The edges' error also passes into the formation energies of charged states, and of those with a shallow or localised carrier.", "The remaining notes are on the crystal's structure and ground state.", "The crystal lies 15 meV per atom above another structure of this formula, one built by analogy with a form of K₂HfF₆, in space group C2/c."]}, "run_times": {"this_property": ["Our DFT code, r²SCAN single point (9 atoms, 112 k-points): 7 s on 4 vCPUs (Intel Xeon 6975P-C).", "Our DFT code, HSE06 single point with band energies (9 atoms, 54 k-points, bands at 1 k-point): 14 s on 16 vCPUs (AMD EPYC).", "Our DFT code, r²SCAN single point with band energies (9 atoms, 225 k-points, bands at 4 k-points): 7 s on 4 vCPUs (Intel Xeon 6975P-C).", "Our DFT code, r²SCAN DFPT Γ-point phonons, permittivity and Born charges with their ground state (9 atoms, 112 k-points, further k-points of its own for the field's response): 44 s on 4 vCPUs (AMD EPYC).", "pydefect, finite-size charge corrections, 15 runs: 2 to 3 s each on 4 vCPUs, summing to 39 s.", "Our DFT code, r²SCAN single point, 4 runs (81 atoms, 1 k-point): from 26 s to 56 s (both of those: charged cell) on 4 vCPUs (Intel Xeon), summing to 2.4 min.", "Our DFT code, r²SCAN single point with band energies (9 atoms, 225 k-points, bands at 19 k-points): 10 s on 4 vCPUs (Intel Xeon).", "Its runs, timed or not, include those on the perfect crystal, and any on an element, but not those behind its hull of competing phases."]}}